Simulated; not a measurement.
{"formula": "Ra2La2NiW2O12", "space_group": "R-3m", "property": "relaxed structure and formation energy", "method": {"name": "r²SCAN+U (U = 2.4 eV on Ni and 3 eV on W)", "program": "dft", "known_error": "On oxides and halides with a U in our tests, it missed measured formation enthalpies by 0.03 eV per atom and volumes by 1% on average."}, "notes": ["DFT took every step of the relaxation. No distortion of lower symmetry was looked for, except any that an order of spins or orbitals brings, so the crystal may be unstable against one.", "The values with spin–orbit coupling rest on a further run, with no atom moved and the spins started along c. All the others leave it out.", "The hull is built from a list of measured and predicted phases of these elements, in the same method. Most of those were relaxed by a learned potential and then loosely by DFT, which in a few left the potential's cell as it was.", "The energies of the metals with a U, and of O₂, F₂ and Cl₂, each have a shift that is fitted to measured formation enthalpies.", "A label such as O1 counts that element's sites, in the structure's order.", "The formation energy is relative to bcc Ra, double hcp La, Ni's fitted energy, W's fitted energy and O₂'s fitted energy.", "Our list of phases has no other structure of this formula, so none was compared.", "Nearly all the compounds of Ra from which the hull is built are copies of like elements' compounds, so a missing competing phase is likelier than usual.", "Radium has no stable isotope, so this crystal is radioactive.", "The formation energy isn't corrected for spin–orbit coupling.", "In our tests on oxides of divalent Mn or Ni, the gap in r²SCAN with a U was mostly too narrow, by up to 1.8 eV.", "r²SCAN+U can choose the wrong magnetic order, or give one to a crystal that really has none."], "caution": "Some of these results are doubtful; see the notes after them.", "values": {"formation_energy_eV_per_atom": -2.866, "energy_above_hull_meV_per_atom": 20, "band_gap_eV": 3.23, "gap_is_direct": true, "least_direct_gap_eV": 3.23, "density_g_per_cm3": 8.56, "volume_Å3_per_atom": 13.77, "magnetic_order": "ferromagnetic", "kind_of_order_is_decided_in_this_method": false, "net_moment_μB_per_formula_unit": 2.0, "band_gap_with_spin_orbit_eV": 3.18, "dimensions_of_bonding": 3, "is_polar": false, "nearest_neighbours_Å": {"W–O": 1.85, "Ni–O": 2.05, "La–O": 2.61, "Ra–O": 2.89}, "neighbours": {"Ra": "12 O (6 at 2.89, 3 at 2.91 and 3 at 3.20 Å) [RaO₁₂ anticuboctahedron]", "La": "12 O (3 at 2.61, 3 at 2.72 and 6 at 2.85 Å) [LaO₁₂ cuboctahedron]", "Ni": "6 O at 2.05 Å [NiO₆ octahedron, angles 84 to 96°]", "W": "6 O (3 at 1.85 and 3 at 2.00 Å) [WO₆ octahedron, angles 83 to 99°]", "O1": "1 W at 2.00 Å, 1 Ni at 2.05 Å (W–O–Ni 170°), 3 La (1 at 2.61 and 2 at 2.85 Å) and 1 Ra at 3.20 Å", "O2": "1 W at 1.85 Å, 1 La at 2.72 Å and 3 Ra (2 at 2.89 and 1 at 2.91 Å)"}, "shortest_distances_of_other_pairs_Å": {"La–W": 3.4, "La–Ni": 3.46, "Ra–W": 3.57, "Ra–Ni": 3.71, "Ra–Ra": 3.8, "La–La": 3.93}, "lowest_mixture_of_other_formulas": [{"formula": "Ra3W2O9", "space_group": "R-3c", "share_of_atoms": 0.368, "formation_energy_eV_per_atom": -2.823, "structure_is_by_analogy": true}, {"formula": "RaLa2WO7", "space_group": "P2_1/c", "share_of_atoms": 0.289, "formation_energy_eV_per_atom": -3.254, "structure_is_by_analogy": true}, {"formula": "La2WO6", "space_group": "P2_12_12_1", "share_of_atoms": 0.237, "formation_energy_eV_per_atom": -3.272, "structure_is_from": "the Materials Project"}, {"formula": "NiO", "space_group": "Fm-3m", "share_of_atoms": 0.105, "formation_energy_eV_per_atom": -1.234, "structure_is_from": "the Materials Project"}], "energy_above_that_mixture_meV_per_atom": 20}, "structure": {"cell": {"a": 5.694, "c": 27.953}, "sites": [["Ra", "6c", 0, 0, 0.1327], ["La", "6c", 0, 0, 0.2948], ["Ni", "3a", 0, 0, 0], ["W", "6c", 0, 0, 0.4166], ["O", "18h", 0.1546, 0.8454, 0.6294], ["O", "18h", 0.1641, 0.8359, 0.4485]], "relaxed_in": "r²SCAN+U (U = 2.4 eV on Ni and 3 eV on W)", "before_relaxation": {"source": "a guess, made by putting other elements into another crystal's structure, with its cell estimated from like compounds, by learned potentials and a fit to DFT's volumes", "space_group": "R-3m", "cell": {"a": 5.718, "c": 27.897}, "sites": [["Ra", "6c", 0, 0, 0.1327], ["La", "6c", 0, 0, 0.2941], ["Ni", "3a", 0, 0, 0], ["W", "6c", 0, 0, 0.4187], ["O", "18h", 0.1563, 0.8437, 0.6284], ["O", "18h", 0.1661, 0.8339, 0.4511]]}}, "notes_on_the_results": {"notes": ["The lowest orders that were compared lie within 1 meV per magnetic atom of each other, so in this method the crystal would order only below about 10 K, if at all, unless other pairs of spins couple more strongly.", "Through its 12 O, Ra shares faces with 3 Ra, 4 La, 1 Ni and 3 W, and corners with 6 Ra, 3 La and 3 W. Through its 12 O, La shares faces with 4 Ra, 3 La, 3 Ni and 4 W, and corners with 3 Ra and 6 La. Through its 6 O, Ni shares faces with 2 Ra and 6 La, and corners with 6 W. Through its 6 O, W shares faces with 3 Ra and 4 La, and corners with 3 Ra and 3 Ni.", "The relaxed crystal is itself among the listed phases, one built by analogy with a form of Ba₂La₂NiW₂O₁₂.", "The magnetic order is undecided, since the lowest states are too close to rank with confidence.", "Occupations of the d shells' natural orbitals, out of 1 for each spin, with U = 2.4 eV on Ni and 3 eV on W: Ni, majority 1.00, 0.99 × 4 and minority 0.99 × 3, 0.14 × 2; W, 0.40 × 2, 0.35 × 2, 0.34 in both spins.", "The band gap is direct, at the zone-boundary point k = (0.5, 0, 0.5). Both edges of the gap belong to the majority spin. Here k is in the reciprocal axes of the conventional cell."]}, "run_times": {"relaxation_and_ground_state": ["r²SCAN+U single point, 5 runs: from 20 s (19 atoms, 36 k-points, light settings) to 80 s (38 atoms, 16 k-points, spin-polarised, light settings) on 4 vCPUs (Intel Xeon), summing to 3.9 min.", "r²SCAN+U single point, 4 runs (spin-polarised): from 31 s (38 atoms, 16 k-points, light settings) to 52 s (38 atoms, 98 k-points) on 16 vCPUs (Intel Xeon), summing to 2.6 min.", "r²SCAN+U relaxation (19 atoms, 32 k-points, spin-polarised, 6 steps): 74 s on 16 vCPUs (Intel Xeon).", "r²SCAN+U single point with band energies, 2 runs (19 atoms, 196 k-points, spin-polarised): 39 s (bands at 48 k-points) and 39 s (bands at 20 k-points) on 16 vCPUs (Intel Xeon).", "r²SCAN+U single point with band energies (19 atoms, 36 k-points, bands at 10 k-points, spin-polarised): 56 s on 4 vCPUs (Intel Xeon).", "r²SCAN+U+SOC single point with band energies (19 atoms, 36 k-points, bands at 10 k-points): 90 s on 16 vCPUs (Intel Xeon).", "Together these used 2.1 vCPU-hours."]}}